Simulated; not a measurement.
{"material": "amorphous Hf₀.₆Si₀.₄O₂ on 4H-SiC", "family": "amorphous insulators on GaN and silicon carbide", "design": {"channel": "4H-SiC", "host": "Hf", "guest": "Si", "share": 0.4, "nitrogen": 0}, "what": "one periodic stack of amorphous Hf₀.₆Si₀.₄O₂ and 4H-SiC(0001), with two interfaces", "formula": "Hf20C120H24O78Si133", "method": "Quenched from the melt with the learned potential PET-MAD, and partly relaxed in r²SCAN with the channel's inner planes held. The barriers use this stack's line-up, HSE06 edges for the channel, and dielectric-dependent PBE0 edges for the vibrating glass. The channel is two mirrored halves, whose backs are capped with hydrogen and face each other across a gap.", "check_against_measurements": {"summary": "Barriers for holes were compared with 18 photoemission values from three groups, mostly of simple oxides on GaN. A change of insulator within one group's values was 0.63 eV off, against 1.03 eV for predicting no change, but among the metal oxides alone it was hardly better than predicting no change. Barriers for electrons failed the same check (1.6 eV off, no better than no change), and oxynitrides, the interface's own dipole and the other properties are unchecked.", "properties": {"barrier for holes": {"bar": "missed, with an error in a change of 0.63 eV, where 0.5 was allowed and predicting no change gives 1.03", "least_change_taken_as_resolved": "0.65 eV"}}, "failed": {"barrier for electrons": "an error in a change of 1.63 eV, against a bar of 0.50 and 1.60 for predicting no change"}}, "caveats": ["The hybrid's gaps of these glasses can miss those of real films by about 2 eV either way. Silica's is 9.9 eV against a measured 8.9 (Afanas'ev and Stesmans, 2000), and MgO's barriers on GaN are 2.3 eV for holes and 0.1 for electrons, against a measured 1.2 and 2.8 (Supardan and colleagues, 2019)."], "caution": "Some of these results are doubtful; see the notes after them.", "against_photoemission": "This very pair wasn't compared. In the check's HfO₂ on 4H-SiC, the insulator's conduction edge over the channel's valence edge is 0.23 eV above one group's measured value, and the barrier for holes is 0.57 eV above one group's measured value. This design may miss by another amount.", "quench_ps": 13.8, "barriers_ev": {"electrons": 1.317, "holes": 2.911}, "r2scan_gap_at_one_k_point_ev": 3.067, "largest_force_left_ev_angstrom": 0.102, "structure_from_learned_potential": {"lattice_angstrom": [[9.228, 5.328, 0.0], [-9.228, 5.328, 0.0], [0.0, 0.0, 45.642]], "sites_fractional": [["Si", 0.9992, 0.5043, 0.6023], ["Si", 0.1654, 0.8324, 0.6003], ["Si", 0.0038, 0.9977, 0.6013], ["Si", 0.1616, 0.3326, 0.6013], ["Si", 0.3324, 0.6634, 0.6003], ["Si", 0.3335, 0.1726, 0.5998], ["Si", 0.4986, 0.5003, 0.5992], ["Si", 0.6639, 0.8347, 0.6005], ["Si", 0.5038, 0.0023, 0.6006], ["Si", 0.6675, 0.3334, 0.5995], ["Si", 0.8282, 0.6634, 0.6004], ["Si", 0.837, 0.1696, 0.5999], ["C", 0.1671, 0.6674, 0.5874], ["C", 0.3346, 0.0023, 0.5881], ["C", 0.1641, 0.1664, 0.5867], ["C", 0.3306, 0.4966, 0.5864], ["C", 0.4985, 0.8338, 0.5865], ["C", 0.501, 0.3351, 0.5859], ["C", 0.6644, 0.6691, 0.5865], ["C", 0.8353, 0.9988, 0.5878], ["C", 0.6681, 0.1668, 0.5864], ["C", 0.8338, 0.5005, 0.5864], ["C", 0.9984, 0.8311, 0.5868], ["C", 0.9998, 0.3383, 0.5868], ["Si", 0.1662, 0.6664, 0.5456], ["Si", 0.3337, 0.0003, 0.5457], ["Si", 0.1658, 0.1666, 0.5454], ["Si", 0.3325, 0.499, 0.5453], ["Si", 0.4997, 0.8334, 0.5453], ["Si", 0.5, 0.3337, 0.5449], ["Si", 0.6662, 0.6674, 0.5452], ["Si", 0.8339, 0.9994, 0.5457], ["Si", 0.667, 0.1667, 0.5452], ["Si", 0.8339, 0.5, 0.5453], ["Si", 0.9995, 0.8329, 0.5454], ["Si", 1.0, 0.3349, 0.5455], ["C", 0.1667, 0.5, 0.5316], ["C", 0.3333, 0.8333, 0.5316], ["C", 0.1667, 1.0, 0.5316], ["C", 0.3333, 0.3333, 0.5316], ["C", 0.5, 0.6667, 0.5316], ["C", 0.5, 0.1667, 0.5316], ["C", 0.6667, 0.5, 0.5316], ["C", 0.8333, 0.8333, 0.5316], ["C", 0.6667, 1.0, 0.5316], ["C", 0.8333, 0.3333, 0.5316], ["C", 0.0, 0.6667, 0.5316], ["C", 0.0, 0.1667, 0.5316], ["Si", 0.1667, 0.5, 0.4901], ["Si", 0.3333, 0.8333, 0.4901], ["Si", 0.1667, 1.0, 0.4901], ["Si", 0.3333, 0.3333, 0.4901], ["Si", 0.5, 0.6667, 0.4901], ["Si", 0.5, 0.1667, 0.4901], ["Si", 0.6667, 0.5, 0.4901], ["Si", 0.8333, 0.8333, 0.4901], ["Si", 0.6667, 1.0, 0.4901], ["Si", 0.8333, 0.3333, 0.4901], ["Si", 0.0, 0.6667, 0.4901], ["Si", 0.0, 0.1667, 0.4901], ["C", 0.1667, 0.6667, 0.4763], ["C", 0.3333, 0.0, 0.4763], ["C", 0.1667, 0.1667, 0.4763], ["C", 0.3333, 0.5, 0.4763], ["C", 0.5, 0.8333, 0.4763], ["C", 0.5, 0.3333, 0.4763], ["C", 0.6667, 0.6667, 0.4763], ["C", 0.8333, 0.0, 0.4763], ["C", 0.6667, 0.1667, 0.4763], ["C", 0.8333, 0.5, 0.4763], ["C", 0.0, 0.8333, 0.4763], ["C", 0.0, 0.3333, 0.4763], ["Si", 0.1667, 0.6667, 0.4349], ["Si", 0.3333, 0.0, 0.4349], ["Si", 0.1667, 0.1667, 0.4349], ["Si", 0.3333, 0.5, 0.4349], ["Si", 0.5, 0.8333, 0.4349], ["Si", 0.5, 0.3333, 0.4349], ["Si", 0.6667, 0.6667, 0.4349], ["Si", 0.8333, 0.0, 0.4349], ["Si", 0.6667, 0.1667, 0.4349], ["Si", 0.8333, 0.5, 0.4349], ["Si", 0.0, 0.8333, 0.4349], ["Si", 0.0, 0.3333, 0.4349], ["C", 1.0, 0.5, 0.4212], ["C", 0.1667, 0.8333, 0.4212], ["C", 0.0, 0.0, 0.4212], ["C", 0.1667, 0.3333, 0.4212], ["C", 0.3333, 0.6667, 0.4212], ["C", 0.3333, 0.1667, 0.4212], ["C", 0.5, 0.5, 0.4212], ["C", 0.6667, 0.8333, 0.4212], ["C", 0.5, 1.0, 0.4212], ["C", 0.6667, 0.3333, 0.4212], ["C", 0.8333, 0.6667, 0.4212], ["C", 0.8333, 0.1667, 0.4212], ["Si", 1.0, 0.5, 0.3798], ["Si", 0.1667, 0.8333, 0.3798], ["Si", 0.0, 0.0, 0.3798], ["Si", 0.1667, 0.3333, 0.3798], ["Si", 0.3333, 0.6667, 0.3798], ["Si", 0.3333, 0.1667, 0.3798], ["Si", 0.5, 0.5, 0.3798], ["Si", 0.6667, 0.8333, 0.3798], ["Si", 0.5, 1.0, 0.3798], ["Si", 0.6667, 0.3333, 0.3798], ["Si", 0.8333, 0.6667, 0.3798], ["Si", 0.8333, 0.1667, 0.3798], ["C", 0.1667, 0.6667, 0.3659], ["C", 0.3333, 0.0, 0.3659], ["C", 0.1667, 0.1667, 0.3659], ["C", 0.3333, 0.5, 0.3659], ["C", 0.5, 0.8333, 0.3659], ["C", 0.5, 0.3333, 0.3659], ["C", 0.6667, 0.6667, 0.3659], ["C", 0.8333, 0.0, 0.3659], ["C", 0.6667, 0.1667, 0.3659], ["C", 0.8333, 0.5, 0.3659], ["C", 0.0, 0.8333, 0.3659], ["C", 0.0, 0.3333, 0.3659], ["H", 0.1667, 0.6667, 0.3425], ["H", 0.3333, 0.0, 0.3425], ["H", 0.1667, 0.1667, 0.3425], ["H", 0.3333, 0.5, 0.3425], ["H", 0.5, 0.8333, 0.3425], ["H", 0.5, 0.3333, 0.3425], ["H", 0.6667, 0.6667, 0.3425], ["H", 0.8333, 0.0, 0.3425], ["H", 0.6667, 0.1667, 0.3425], ["H", 0.8333, 0.5, 0.3425], ["H", 0.0, 0.8333, 0.3425], ["H", 0.0, 0.3333, 0.3425], ["Si", 0.0053, 0.5067, 0.998], ["Si", 0.1666, 0.8384, 0.0019], ["Si", 0.9995, 0.0042, 0.0018], ["Si", 0.1664, 0.3332, 0.0015], ["Si", 0.3314, 0.6701, 0.0019], ["Si", 0.336, 0.1659, 0.9991], ["Si", 0.4929, 0.502, 0.9996], ["Si", 0.6644, 0.8379, 0.0001], ["Si", 0.4994, 0.002, 1.0], ["Si", 0.6629, 0.3372, 0.9978], ["Si", 0.8351, 0.6789, 0.9971], ["Si", 0.8304, 0.1681, 0.0005], ["C", 0.1652, 0.6695, 0.0146], ["C", 0.3352, 0.0026, 0.0146], ["C", 0.1691, 0.168, 0.0139], ["C", 0.3307, 0.5025, 0.0148], ["C", 0.4985, 0.836, 0.0142], ["C", 0.498, 0.3373, 0.0131], ["C", 0.6644, 0.6683, 0.012], ["C", 0.8317, 0.0024, 0.0147], ["C", 0.6644, 0.1708, 0.0133], ["C", 0.835, 0.5066, 0.01], ["C", 0.9982, 0.8362, 0.0143], ["C", 0.9993, 0.3366, 0.0128], ["Si", 0.166, 0.6667, 0.0555], ["Si", 0.3342, 0.0008, 0.0555], ["Si", 0.1675, 0.1668, 0.0553], ["Si", 0.3332, 0.5003, 0.0557], ["Si", 0.4999, 0.8341, 0.0554], ["Si", 0.4996, 0.3339, 0.0547], ["Si", 0.6666, 0.6666, 0.0544], ["Si", 0.8328, 0.0003, 0.0555], ["Si", 0.6658, 0.1675, 0.0548], ["Si", 0.8338, 0.5016, 0.0537], ["Si", 0.999, 0.8332, 0.0554], ["Si", 0.9997, 0.3342, 0.0548], ["C", 0.1667, 0.5, 0.0688], ["C", 0.3333, 0.8333, 0.0688], ["C", 0.1667, 1.0, 0.0688], ["C", 0.3333, 0.3333, 0.0688], ["C", 0.5, 0.6667, 0.0688], ["C", 0.5, 0.1667, 0.0688], ["C", 0.6667, 0.5, 0.0688], ["C", 0.8333, 0.8333, 0.0688], ["C", 0.6667, 1.0, 0.0688], ["C", 0.8333, 0.3333, 0.0688], ["C", 0.0, 0.6667, 0.0688], ["C", 0.0, 0.1667, 0.0688], ["Si", 0.1667, 0.5, 0.1103], ["Si", 0.3333, 0.8333, 0.1103], ["Si", 0.1667, 1.0, 0.1103], ["Si", 0.3333, 0.3333, 0.1103], ["Si", 0.5, 0.6667, 0.1103], ["Si", 0.5, 0.1667, 0.1103], ["Si", 0.6667, 0.5, 0.1103], ["Si", 0.8333, 0.8333, 0.1103], ["Si", 0.6667, 1.0, 0.1103], ["Si", 0.8333, 0.3333, 0.1103], ["Si", 0.0, 0.6667, 0.1103], ["Si", 0.0, 0.1667, 0.1103], ["C", 0.1667, 0.6667, 0.1241], ["C", 0.3333, 0.0, 0.1241], ["C", 0.1667, 0.1667, 0.1241], ["C", 0.3333, 0.5, 0.1241], ["C", 0.5, 0.8333, 0.1241], ["C", 0.5, 0.3333, 0.1241], ["C", 0.6667, 0.6667, 0.1241], ["C", 0.8333, 0.0, 0.1241], ["C", 0.6667, 0.1667, 0.1241], ["C", 0.8333, 0.5, 0.1241], ["C", 0.0, 0.8333, 0.1241], ["C", 0.0, 0.3333, 0.1241], ["Si", 0.1667, 0.6667, 0.1655], ["Si", 0.3333, 0.0, 0.1655], ["Si", 0.1667, 0.1667, 0.1655], ["Si", 0.3333, 0.5, 0.1655], ["Si", 0.5, 0.8333, 0.1655], ["Si", 0.5, 0.3333, 0.1655], ["Si", 0.6667, 0.6667, 0.1655], ["Si", 0.8333, 0.0, 0.1655], ["Si", 0.6667, 0.1667, 0.1655], ["Si", 0.8333, 0.5, 0.1655], ["Si", 0.0, 0.8333, 0.1655], ["Si", 0.0, 0.3333, 0.1655], ["C", 1.0, 0.5, 0.1792], ["C", 0.1667, 0.8333, 0.1792], ["C", 0.0, 0.0, 0.1792], ["C", 0.1667, 0.3333, 0.1792], ["C", 0.3333, 0.6667, 0.1792], ["C", 0.3333, 0.1667, 0.1792], ["C", 0.5, 0.5, 0.1792], ["C", 0.6667, 0.8333, 0.1792], ["C", 0.5, 1.0, 0.1792], ["C", 0.6667, 0.3333, 0.1792], ["C", 0.8333, 0.6667, 0.1792], ["C", 0.8333, 0.1667, 0.1792], ["Si", 1.0, 0.5, 0.2207], ["Si", 0.1667, 0.8333, 0.2207], ["Si", 0.0, 0.0, 0.2207], ["Si", 0.1667, 0.3333, 0.2207], ["Si", 0.3333, 0.6667, 0.2207], ["Si", 0.3333, 0.1667, 0.2207], ["Si", 0.5, 0.5, 0.2207], ["Si", 0.6667, 0.8333, 0.2207], ["Si", 0.5, 1.0, 0.2207], ["Si", 0.6667, 0.3333, 0.2207], ["Si", 0.8333, 0.6667, 0.2207], ["Si", 0.8333, 0.1667, 0.2207], ["C", 0.1667, 0.6667, 0.2345], ["C", 0.3333, 0.0, 0.2345], ["C", 0.1667, 0.1667, 0.2345], ["C", 0.3333, 0.5, 0.2345], ["C", 0.5, 0.8333, 0.2345], ["C", 0.5, 0.3333, 0.2345], ["C", 0.6667, 0.6667, 0.2345], ["C", 0.8333, 0.0, 0.2345], ["C", 0.6667, 0.1667, 0.2345], ["C", 0.8333, 0.5, 0.2345], ["C", 0.0, 0.8333, 0.2345], ["C", 0.0, 0.3333, 0.2345], ["H", 0.1667, 0.6667, 0.2579], ["H", 0.3333, 0.0, 0.2579], ["H", 0.1667, 0.1667, 0.2579], ["H", 0.3333, 0.5, 0.2579], ["H", 0.5, 0.8333, 0.2579], ["H", 0.5, 0.3333, 0.2579], ["H", 0.6667, 0.6667, 0.2579], ["H", 0.8333, 0.0, 0.2579], ["H", 0.6667, 0.1667, 0.2579], ["H", 0.8333, 0.5, 0.2579], ["H", 0.0, 0.8333, 0.2579], ["H", 0.0, 0.3333, 0.2579], ["O", 0.1773, 0.3327, 0.9656], ["O", 0.1548, 0.0108, 0.8623], ["O", 0.6633, 0.3368, 0.6349], ["O", 0.6167, 0.7689, 0.7484], ["Si", 0.7701, 0.2887, 0.8888], ["O", 0.5057, 0.5067, 0.6356], ["O", 0.3423, 0.4766, 0.8711], ["O", 0.2765, 0.0812, 0.8146], ["Hf", 0.4991, 0.2909, 0.9298], ["Si", 0.0073, 0.5353, 0.6743], ["Si", 0.6973, 0.2008, 0.8234], ["O", 0.5721, 0.8826, 0.8597], ["O", 0.2138, 0.7993, 0.7461], ["Hf", 0.4861, 0.5613, 0.7373], ["Hf", 0.897, 0.1213, 0.7907], ["O", 0.5776, 0.5656, 0.8411], ["O", 0.4729, 0.3267, 0.6822], ["O", 0.7327, 0.0444, 0.6812], ["Si", 0.9198, 0.8739, 0.9427], ["O", 0.5863, 0.0671, 0.8036], ["O", 0.0238, 0.9898, 0.6382], ["O", 0.6685, 0.3452, 0.9017], ["O", 0.9234, 0.4087, 0.8731], ["O", 0.7265, 0.907, 0.8015], ["Hf", 0.6655, 0.4825, 0.6618], ["O", 0.3768, 0.1077, 0.9095], ["O", 0.8247, 0.9257, 0.9198], ["O", 0.4618, 0.495, 0.9632], ["O", 0.0552, 0.2059, 0.88], ["O", 0.4988, 0.9939, 0.963], ["O", 0.8456, 0.7203, 0.961], ["O", 0.7414, 0.3689, 0.8205], ["Hf", 0.3208, 0.9438, 0.9354], ["O", 0.1441, 0.3235, 0.6365], ["O", 0.9504, 0.112, 0.7094], ["O", 0.4879, 0.8258, 0.6809], ["O", 0.5243, 0.0066, 0.6368], ["O", 0.3229, 0.6644, 0.9658], ["O", 0.4519, 0.7094, 0.8081], ["Hf", 0.3231, 0.7458, 0.7181], ["O", 0.1513, 0.6655, 0.6891], ["O", 0.002, 0.522, 0.6381], ["Hf", 0.9576, 0.5047, 0.8293], ["Hf", 0.2321, 0.2134, 0.7857], ["O", 0.3609, 0.421, 0.767], ["O", 0.8168, 0.1582, 0.9653], ["O", 0.8643, 0.8762, 0.8508], ["Si", 0.0974, 0.911, 0.6584], ["O", 0.24, 0.0291, 0.6794], ["O", 0.647, 0.6462, 0.6864], ["O", 0.6594, 0.1636, 0.8608], ["Si", 0.3092, 0.4244, 0.9433], ["O", 0.0377, 0.5261, 0.9617], ["O", 0.2175, 0.7358, 0.9194], ["Hf", 0.0811, 0.0315, 0.7141], ["O", 0.7969, 0.1795, 0.9079], ["O", 0.6448, 0.8392, 0.6377], ["O", 0.0864, 0.5832, 0.7891], ["Hf", 0.2562, 0.52, 0.7936], ["O", 0.3398, 0.6511, 0.6354], ["Hf", 0.0403, 0.8873, 0.8241], ["Si", 0.0741, 0.7017, 0.7662], ["O", 0.808, 0.649, 0.6353], ["O", 0.3126, 0.3786, 0.8191], ["O", 0.5142, 0.9652, 0.9075], ["O", 0.1831, 0.2178, 0.684], ["O", 0.363, 0.5695, 0.7034], ["O", 0.9897, 0.6916, 0.8401], ["Si", 0.1877, 0.6128, 0.9428], ["O", 0.3496, 0.1534, 0.9636], ["O", 0.7636, 0.0702, 0.7567], ["O", 0.0379, 0.899, 0.9171], ["O", 0.6607, 0.8512, 0.9649], ["O", 0.33, 0.1878, 0.635], ["Hf", 0.8302, 0.6675, 0.7179], ["O", 0.3543, 0.3503, 0.9186], ["O", 0.6483, 0.5259, 0.7361], ["O", 0.0303, 0.0527, 0.8022], ["Hf", 0.5457, 0.8803, 0.7763], ["O", 0.8803, 0.8727, 0.731], ["Si", 0.6061, 0.9491, 0.6581], ["O", 0.6446, 0.3363, 0.9627], ["Hf", 0.4675, 0.6343, 0.6652], ["O", 0.9932, 0.8379, 0.6863], ["O", 0.1544, 0.8329, 0.6364], ["O", 0.4188, 0.2742, 0.8566], ["Hf", 0.9814, 0.9973, 0.8856], ["O", 0.9956, 0.0046, 0.9661], ["Hf", 0.7382, 0.9553, 0.7215], ["Si", 0.5249, 0.9929, 0.8724], ["O", 0.8447, 0.164, 0.635], ["O", 0.0439, 0.8085, 0.7862], ["Hf", 0.6354, 0.7742, 0.8353], ["O", 0.8605, 0.2207, 0.8224], ["O", 0.1409, 0.4904, 0.8366], ["O", 0.5096, 0.9224, 0.7343], ["O", 0.2185, 0.4946, 0.9231], ["Hf", 0.6911, 0.0115, 0.937], ["Si", 0.3227, 0.1022, 0.8494], ["Hf", 0.9884, 0.2195, 0.6684], ["O", 0.3913, 0.9986, 0.8568], ["Hf", 0.1393, 0.4122, 0.8778], ["O", 0.9395, 0.6153, 0.7445], ["Si", 0.3196, 0.207, 0.6698], ["Si", 0.4201, 0.4254, 0.8474], ["O", 0.2036, 0.1145, 0.7481], ["O", 0.0927, 0.3023, 0.7816], ["O", 0.1719, 0.8458, 0.9668], ["O", 0.3403, 0.6509, 0.7568], ["O", 0.855, 0.5366, 0.6849], ["O", 0.9876, 0.3825, 0.6855]]}, "structure_after_r2scan": {"lattice_angstrom": [[9.228, 5.328, 0.0], [-9.228, 5.328, 0.0], [0.0, 0.0, 45.642]], "sites_fractional": [["Si", 0.9996, 0.5021, 0.6021], ["Si", 0.1657, 0.8309, 0.5999], ["Si", 0.0037, 0.996, 0.6011], ["Si", 0.1616, 0.3302, 0.6013], ["Si", 0.332, 0.6613, 0.6001], ["Si", 0.3337, 0.1705, 0.5997], ["Si", 0.4989, 0.4982, 0.599], ["Si", 0.6634, 0.8324, 0.6002], ["Si", 0.5037, 0.0005, 0.6006], ["Si", 0.6674, 0.3315, 0.5995], ["Si", 0.8284, 0.6619, 0.6004], ["Si", 0.8365, 0.1674, 0.6001], ["C", 0.167, 0.6658, 0.5873], ["C", 0.3348, 0.0009, 0.5881], ["C", 0.1646, 0.1647, 0.5868], ["C", 0.3306, 0.4948, 0.5865], ["C", 0.4982, 0.8321, 0.5865], ["C", 0.5009, 0.3331, 0.586], ["C", 0.6646, 0.6674, 0.5865], ["C", 0.8351, 0.9971, 0.5879], ["C", 0.6681, 0.1653, 0.5865], ["C", 0.8338, 0.4991, 0.5866], ["C", 0.9983, 0.8295, 0.5868], ["C", 0.9996, 0.3361, 0.5869], ["Si", 0.1663, 0.666, 0.5456], ["Si", 0.3339, 0.0001, 0.5457], ["Si", 0.1659, 0.1663, 0.5454], ["Si", 0.3324, 0.4984, 0.5453], ["Si", 0.4996, 0.833, 0.5453], ["Si", 0.5, 0.3334, 0.545], ["Si", 0.6663, 0.6671, 0.5452], ["Si", 0.8339, 0.9991, 0.5457], ["Si", 0.6671, 0.1666, 0.5453], ["Si", 0.8339, 0.4997, 0.5454], ["Si", 0.9993, 0.8325, 0.5454], ["Si", 0.9999, 0.3344, 0.5456], ["C", 0.1667, 0.5, 0.5316], ["C", 0.3333, 0.8333, 0.5316], ["C", 0.1667, 1.0, 0.5316], ["C", 0.3333, 0.3333, 0.5316], ["C", 0.5, 0.6667, 0.5316], ["C", 0.5, 0.1667, 0.5316], ["C", 0.6667, 0.5, 0.5316], ["C", 0.8333, 0.8333, 0.5316], ["C", 0.6667, 1.0, 0.5316], ["C", 0.8333, 0.3333, 0.5316], ["C", 0.0, 0.6667, 0.5316], ["C", 0.0, 0.1667, 0.5316], ["Si", 0.1667, 0.5, 0.4901], ["Si", 0.3333, 0.8333, 0.4901], ["Si", 0.1667, 1.0, 0.4901], ["Si", 0.3333, 0.3333, 0.4901], ["Si", 0.5, 0.6667, 0.4901], ["Si", 0.5, 0.1667, 0.4901], ["Si", 0.6667, 0.5, 0.4901], ["Si", 0.8333, 0.8333, 0.4901], ["Si", 0.6667, 1.0, 0.4901], ["Si", 0.8333, 0.3333, 0.4901], ["Si", 0.0, 0.6667, 0.4901], ["Si", 0.0, 0.1667, 0.4901], ["C", 0.1667, 0.6667, 0.4763], ["C", 0.3333, 0.0, 0.4763], ["C", 0.1667, 0.1667, 0.4763], ["C", 0.3333, 0.5, 0.4763], ["C", 0.5, 0.8333, 0.4763], ["C", 0.5, 0.3333, 0.4763], ["C", 0.6667, 0.6667, 0.4763], ["C", 0.8333, 0.0, 0.4763], ["C", 0.6667, 0.1667, 0.4763], ["C", 0.8333, 0.5, 0.4763], ["C", 0.0, 0.8333, 0.4763], ["C", 0.0, 0.3333, 0.4763], ["Si", 0.1667, 0.6667, 0.4349], ["Si", 0.3333, 0.0, 0.4349], ["Si", 0.1667, 0.1667, 0.4349], ["Si", 0.3333, 0.5, 0.4349], ["Si", 0.5, 0.8333, 0.4349], ["Si", 0.5, 0.3333, 0.4349], ["Si", 0.6667, 0.6667, 0.4349], ["Si", 0.8333, 0.0, 0.4349], ["Si", 0.6667, 0.1667, 0.4349], ["Si", 0.8333, 0.5, 0.4349], ["Si", 0.0, 0.8333, 0.4349], ["Si", 0.0, 0.3333, 0.4349], ["C", 1.0, 0.5, 0.4212], ["C", 0.1667, 0.8333, 0.4212], ["C", 0.0, 0.0, 0.4212], ["C", 0.1667, 0.3333, 0.4212], ["C", 0.3333, 0.6667, 0.4212], ["C", 0.3333, 0.1667, 0.4212], ["C", 0.5, 0.5, 0.4212], ["C", 0.6667, 0.8333, 0.4212], ["C", 0.5, 1.0, 0.4212], ["C", 0.6667, 0.3333, 0.4212], ["C", 0.8333, 0.6667, 0.4212], ["C", 0.8333, 0.1667, 0.4212], ["Si", 1.0, 0.5, 0.3798], ["Si", 0.1667, 0.8333, 0.3798], ["Si", 0.0, 0.0, 0.3798], ["Si", 0.1667, 0.3333, 0.3798], ["Si", 0.3333, 0.6667, 0.3798], ["Si", 0.3333, 0.1667, 0.3798], ["Si", 0.5, 0.5, 0.3798], ["Si", 0.6667, 0.8333, 0.3798], ["Si", 0.5, 1.0, 0.3798], ["Si", 0.6667, 0.3333, 0.3798], ["Si", 0.8333, 0.6667, 0.3798], ["Si", 0.8333, 0.1667, 0.3798], ["C", 0.1667, 0.6667, 0.3659], ["C", 0.3333, 0.0, 0.3659], ["C", 0.1667, 0.1667, 0.3659], ["C", 0.3333, 0.5, 0.3659], ["C", 0.5, 0.8333, 0.3659], ["C", 0.5, 0.3333, 0.3659], ["C", 0.6667, 0.6667, 0.3659], ["C", 0.8333, 0.0, 0.3659], ["C", 0.6667, 0.1667, 0.3659], ["C", 0.8333, 0.5, 0.3659], ["C", 0.0, 0.8333, 0.3659], ["C", 0.0, 0.3333, 0.3659], ["H", 0.1667, 0.6667, 0.3425], ["H", 0.3333, 0.0, 0.3425], ["H", 0.1667, 0.1667, 0.3425], ["H", 0.3333, 0.5, 0.3425], ["H", 0.5, 0.8333, 0.3425], ["H", 0.5, 0.3333, 0.3425], ["H", 0.6667, 0.6667, 0.3425], ["H", 0.8333, 0.0, 0.3425], ["H", 0.6667, 0.1667, 0.3425], ["H", 0.8333, 0.5, 0.3425], ["H", 0.0, 0.8333, 0.3425], ["H", 0.0, 0.3333, 0.3425], ["Si", 0.0063, 0.5037, 0.998], ["Si", 0.1675, 0.8361, 0.0019], ["Si", 0.0003, 0.0018, 0.0017], ["Si", 0.168, 0.331, 0.0013], ["Si", 0.3322, 0.668, 0.0019], ["Si", 0.3373, 0.1646, 0.9991], ["Si", 0.4946, 0.5012, 0.9999], ["Si", 0.6656, 0.8348, 0.0004], ["Si", 0.5002, 0.9998, 0.9999], ["Si", 0.6642, 0.3355, 0.9979], ["Si", 0.8365, 0.6757, 0.9977], ["Si", 0.8308, 0.1655, 0.0003], ["C", 0.1659, 0.6675, 0.0145], ["C", 0.336, 0.0008, 0.0144], ["C", 0.1696, 0.166, 0.0138], ["C", 0.3312, 0.501, 0.0148], ["C", 0.4995, 0.8339, 0.0141], ["C", 0.4994, 0.3362, 0.0131], ["C", 0.6659, 0.6664, 0.0123], ["C", 0.833, 0.0007, 0.0146], ["C", 0.6654, 0.1691, 0.0131], ["C", 0.8363, 0.5043, 0.01], ["C", 0.9997, 0.8346, 0.0144], ["C", 0.0002, 0.334, 0.0125], ["Si", 0.1661, 0.6663, 0.0554], ["Si", 0.3343, 0.0005, 0.0554], ["Si", 0.1676, 0.1663, 0.0552], ["Si", 0.3331, 0.5, 0.0556], ["Si", 0.4998, 0.8337, 0.0554], ["Si", 0.4997, 0.3336, 0.0546], ["Si", 0.6667, 0.6662, 0.0545], ["Si", 0.833, 1.0, 0.0554], ["Si", 0.6658, 0.1669, 0.0547], ["Si", 0.8341, 0.5011, 0.0537], ["Si", 0.9994, 0.833, 0.0554], ["Si", 0.9998, 0.3336, 0.0547], ["C", 0.1667, 0.5, 0.0688], ["C", 0.3333, 0.8333, 0.0688], ["C", 0.1667, 1.0, 0.0688], ["C", 0.3333, 0.3333, 0.0688], ["C", 0.5, 0.6667, 0.0688], ["C", 0.5, 0.1667, 0.0688], ["C", 0.6667, 0.5, 0.0688], ["C", 0.8333, 0.8333, 0.0688], ["C", 0.6667, 1.0, 0.0688], ["C", 0.8333, 0.3333, 0.0688], ["C", 0.0, 0.6667, 0.0688], ["C", 0.0, 0.1667, 0.0688], ["Si", 0.1667, 0.5, 0.1103], ["Si", 0.3333, 0.8333, 0.1103], ["Si", 0.1667, 1.0, 0.1103], ["Si", 0.3333, 0.3333, 0.1103], ["Si", 0.5, 0.6667, 0.1103], ["Si", 0.5, 0.1667, 0.1103], ["Si", 0.6667, 0.5, 0.1103], ["Si", 0.8333, 0.8333, 0.1103], ["Si", 0.6667, 1.0, 0.1103], ["Si", 0.8333, 0.3333, 0.1103], ["Si", 0.0, 0.6667, 0.1103], ["Si", 0.0, 0.1667, 0.1103], ["C", 0.1667, 0.6667, 0.1241], ["C", 0.3333, 0.0, 0.1241], ["C", 0.1667, 0.1667, 0.1241], ["C", 0.3333, 0.5, 0.1241], ["C", 0.5, 0.8333, 0.1241], ["C", 0.5, 0.3333, 0.1241], ["C", 0.6667, 0.6667, 0.1241], ["C", 0.8333, 0.0, 0.1241], ["C", 0.6667, 0.1667, 0.1241], ["C", 0.8333, 0.5, 0.1241], ["C", 0.0, 0.8333, 0.1241], ["C", 0.0, 0.3333, 0.1241], ["Si", 0.1667, 0.6667, 0.1655], ["Si", 0.3333, 0.0, 0.1655], ["Si", 0.1667, 0.1667, 0.1655], ["Si", 0.3333, 0.5, 0.1655], ["Si", 0.5, 0.8333, 0.1655], ["Si", 0.5, 0.3333, 0.1655], ["Si", 0.6667, 0.6667, 0.1655], ["Si", 0.8333, 0.0, 0.1655], ["Si", 0.6667, 0.1667, 0.1655], ["Si", 0.8333, 0.5, 0.1655], ["Si", 0.0, 0.8333, 0.1655], ["Si", 0.0, 0.3333, 0.1655], ["C", 1.0, 0.5, 0.1792], ["C", 0.1667, 0.8333, 0.1792], ["C", 0.0, 0.0, 0.1792], ["C", 0.1667, 0.3333, 0.1792], ["C", 0.3333, 0.6667, 0.1792], ["C", 0.3333, 0.1667, 0.1792], ["C", 0.5, 0.5, 0.1792], ["C", 0.6667, 0.8333, 0.1792], ["C", 0.5, 1.0, 0.1792], ["C", 0.6667, 0.3333, 0.1792], ["C", 0.8333, 0.6667, 0.1792], ["C", 0.8333, 0.1667, 0.1792], ["Si", 1.0, 0.5, 0.2207], ["Si", 0.1667, 0.8333, 0.2207], ["Si", 0.0, 0.0, 0.2207], ["Si", 0.1667, 0.3333, 0.2207], ["Si", 0.3333, 0.6667, 0.2207], ["Si", 0.3333, 0.1667, 0.2207], ["Si", 0.5, 0.5, 0.2207], ["Si", 0.6667, 0.8333, 0.2207], ["Si", 0.5, 1.0, 0.2207], ["Si", 0.6667, 0.3333, 0.2207], ["Si", 0.8333, 0.6667, 0.2207], ["Si", 0.8333, 0.1667, 0.2207], ["C", 0.1667, 0.6667, 0.2345], ["C", 0.3333, 0.0, 0.2345], ["C", 0.1667, 0.1667, 0.2345], ["C", 0.3333, 0.5, 0.2345], ["C", 0.5, 0.8333, 0.2345], ["C", 0.5, 0.3333, 0.2345], ["C", 0.6667, 0.6667, 0.2345], ["C", 0.8333, 0.0, 0.2345], ["C", 0.6667, 0.1667, 0.2345], ["C", 0.8333, 0.5, 0.2345], ["C", 0.0, 0.8333, 0.2345], ["C", 0.0, 0.3333, 0.2345], ["H", 0.1667, 0.6667, 0.2579], ["H", 0.3333, 0.0, 0.2579], ["H", 0.1667, 0.1667, 0.2579], ["H", 0.3333, 0.5, 0.2579], ["H", 0.5, 0.8333, 0.2579], ["H", 0.5, 0.3333, 0.2579], ["H", 0.6667, 0.6667, 0.2579], ["H", 0.8333, 0.0, 0.2579], ["H", 0.6667, 0.1667, 0.2579], ["H", 0.8333, 0.5, 0.2579], ["H", 0.0, 0.8333, 0.2579], ["H", 0.0, 0.3333, 0.2579], ["O", 0.1836, 0.3289, 0.9655], ["O", 0.1603, 0.9934, 0.863], ["O", 0.6631, 0.3344, 0.635], ["O", 0.6257, 0.7483, 0.7478], ["Si", 0.7754, 0.2697, 0.8884], ["O", 0.5076, 0.5034, 0.6356], ["O", 0.3468, 0.4562, 0.8699], ["O", 0.2827, 0.0598, 0.8153], ["Hf", 0.5032, 0.2787, 0.9299], ["Si", 0.0089, 0.5266, 0.674], ["Si", 0.7052, 0.1744, 0.8231], ["O", 0.5776, 0.863, 0.8597], ["O", 0.2254, 0.7851, 0.7476], ["Hf", 0.4931, 0.5435, 0.7349], ["Hf", 0.9034, 0.0943, 0.7906], ["O", 0.5888, 0.546, 0.8421], ["O", 0.473, 0.3246, 0.6827], ["O", 0.7312, 0.0321, 0.6813], ["Si", 0.9249, 0.8663, 0.943], ["O", 0.591, 0.0406, 0.8037], ["O", 0.0238, 0.9875, 0.6383], ["O", 0.675, 0.3263, 0.9018], ["O", 0.9287, 0.3883, 0.8725], ["O", 0.7323, 0.8793, 0.8013], ["Hf", 0.6683, 0.4805, 0.6615], ["O", 0.3798, 0.0953, 0.9097], ["O", 0.8286, 0.9122, 0.9198], ["O", 0.4664, 0.4988, 0.9637], ["O", 0.0658, 0.1906, 0.8801], ["O", 0.4997, 0.9893, 0.9627], ["O", 0.8489, 0.7141, 0.9615], ["O", 0.7551, 0.3434, 0.8187], ["Hf", 0.3188, 0.9286, 0.935], ["O", 0.1438, 0.3184, 0.6367], ["O", 0.9501, 0.0978, 0.7087], ["O", 0.482, 0.8182, 0.68], ["O", 0.5251, 0.0035, 0.6368], ["O", 0.324, 0.6629, 0.9655], ["O", 0.4591, 0.6849, 0.8085], ["Hf", 0.328, 0.7324, 0.7179], ["O", 0.1521, 0.6552, 0.6895], ["O", 0.0036, 0.5179, 0.638], ["Hf", 0.9674, 0.4852, 0.8287], ["Hf", 0.2394, 0.193, 0.7856], ["O", 0.3632, 0.4019, 0.7648], ["O", 0.8161, 0.1517, 0.965], ["O", 0.8709, 0.8556, 0.851], ["Si", 0.0974, 0.9071, 0.6578], ["O", 0.2407, 0.0251, 0.679], ["O", 0.6428, 0.6384, 0.6879], ["O", 0.6625, 0.1442, 0.8605], ["Si", 0.3167, 0.4196, 0.9435], ["O", 0.0396, 0.5177, 0.9617], ["O", 0.2144, 0.7226, 0.9189], ["Hf", 0.0847, 0.0223, 0.7137], ["O", 0.8026, 0.159, 0.9068], ["O", 0.6427, 0.8329, 0.6376], ["O", 0.0941, 0.5636, 0.7884], ["Hf", 0.2659, 0.4993, 0.7924], ["O", 0.3378, 0.6458, 0.6352], ["Hf", 0.0481, 0.8672, 0.8252], ["Si", 0.0822, 0.6851, 0.7666], ["O", 0.8079, 0.6472, 0.6355], ["O", 0.3309, 0.3627, 0.8175], ["O", 0.5165, 0.9481, 0.9074], ["O", 0.1854, 0.2142, 0.6843], ["O", 0.3633, 0.5606, 0.7028], ["O", 0.0018, 0.6713, 0.8405], ["Si", 0.1884, 0.6016, 0.9426], ["O", 0.3535, 0.1537, 0.9636], ["O", 0.7693, 0.0459, 0.7571], ["O", 0.0456, 0.8908, 0.918], ["O", 0.6624, 0.8431, 0.9651], ["O", 0.3321, 0.1857, 0.6351], ["Hf", 0.8387, 0.6566, 0.7186], ["O", 0.3662, 0.348, 0.9191], ["O", 0.657, 0.5098, 0.7356], ["O", 0.0387, 0.0289, 0.8018], ["Hf", 0.5513, 0.8538, 0.776], ["O", 0.8898, 0.8621, 0.7316], ["Si", 0.604, 0.9428, 0.658], ["O", 0.6488, 0.3337, 0.9627], ["Hf", 0.4658, 0.6287, 0.6643], ["O", 0.9951, 0.83, 0.6857], ["O", 0.156, 0.8307, 0.6361], ["O", 0.4257, 0.2547, 0.857], ["Hf", 0.9848, 0.9814, 0.8858], ["O", 0.9972, 0.9992, 0.9659], ["Hf", 0.7404, 0.938, 0.721], ["Si", 0.5299, 0.9732, 0.8724], ["O", 0.8431, 0.1599, 0.6353], ["O", 0.0478, 0.7868, 0.7871], ["Hf", 0.6417, 0.7528, 0.8357], ["O", 0.8629, 0.1831, 0.8237], ["O", 0.1464, 0.466, 0.8359], ["O", 0.5193, 0.9033, 0.7341], ["O", 0.2252, 0.4872, 0.9228], ["Hf", 0.6922, 0.0004, 0.9376], ["Si", 0.3282, 0.0824, 0.8502], ["Hf", 0.9876, 0.2095, 0.6679], ["O", 0.394, 0.9759, 0.8572], ["Hf", 0.1459, 0.3957, 0.8776], ["O", 0.9497, 0.6033, 0.7442], ["Si", 0.3208, 0.2041, 0.6697], ["Si", 0.4295, 0.4063, 0.8471], ["O", 0.2084, 0.0982, 0.7476], ["O", 0.0992, 0.2789, 0.7827], ["O", 0.1736, 0.8418, 0.9667], ["O", 0.3527, 0.6376, 0.7567], ["O", 0.8576, 0.5296, 0.6846], ["O", 0.9871, 0.3727, 0.6852]]}, "definitions": "The barrier for holes is the channel's valence edge less the insulator's, and that for electrons is the insulator's conduction edge less the channel's. By our own rule, the glass's valence edge passes over one filled level for every 20 anions, which in oxides usually puts it 0.2 to 0.7 eV under the highest, and with nitrogen can put it further. Its conduction edge passes over up to as many empty levels that are spread over fewer than ten atoms.", "notes_on_the_results": {"known_limit": "Against 12 measured cases on GaN and SiC, ten of this method's conduction edges were within about 0.8 eV, as often high as low. MgO's was about 3 eV too low, and that of an oxide of Al and Ti 1.5 eV too high. So a change in the barrier for electrons between insulators was no better than predicting none. "}, "run_times": ["r²SCAN and HSE06 on the channel's crystal (8 atoms): 8 s on 16 vCPUs (Intel Xeon).", "melt, quench and vibrations of the glass with PET-MAD, 6 runs (105 atoms): 1,187 to 1,259 s each on 4 vCPUs (Intel Xeon).", "r²SCAN relaxation of the glass in the DFT code, 6 runs (105 atoms): 178 to 429 s each on 16 vCPUs (AMD EPYC, Intel Xeon).", "levels of the glass in the DFT code, once with HSE06 and twice with dielectric-dependent PBE0, 6 runs (105 atoms): 356 to 573 s each on 16 vCPUs (AMD EPYC, Intel Xeon).", "melt and quench of the insulator on the channel with PET-MAD, 10 runs (279 atoms): 762 to 1,718 s each on 16 vCPUs (AMD EPYC, Intel Xeon).", "r²SCAN relaxation of the stack in the DFT code, 10 runs (375 atoms): 194 to 425 s each on 16 vCPUs (AMD EPYC, Intel Xeon)."]}